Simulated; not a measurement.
{"formula": "Fe6Co", "space_group": "R-3", "property": "magnetic ground state among collinear orders", "method": {"name": "r²SCAN", "program": "dft", "known_error": "On metals of V to Ni other than oxides and halides in our tests, it told rightly whether a magnet has a net moment or is an antiferromagnet in 82 of 96, made strong magnets' net moments 14% too large on average, and gave moments to 13 of 22 that have no magnetic order. Its competing phases and elements may have used any of our builds. Put on one zero, their energies agreed within 0.13 meV per atom in nine of ten, but about one magnetic run in fifty ended in another state."}, "notes": ["The moments are spins alone, and a site's is that within a sphere whose radius is about 0.4 of its atom's shortest bond.", "Moments that are too large can reverse the polarisation's sign, as they do in iron.", "r²SCAN puts the magnetic metals Cr, Fe and Co too low in energy beside many of their compounds, so one that has been made can seem unstable, most of all where that element is among its competing phases.", "In our tests r²SCAN made most magnetic metals' net moments too large, a few by over half. A weak moment can be several times too large, and even a large one may not be real."], "caution": "Some of these results are doubtful; see the notes after them.", "structure": {"cell": {"a": 10.631, "c": 2.483}, "sites": [["Fe", "18f", 0.0476, 0.2372, 0.6741], ["Co", "3a", 0, 0, 0]], "relaxed_in": "r²SCAN", "starting_structure": "a calculated one from the Alexandria database"}, "values": {"magnetic_order": "ferromagnetic", "kind_of_order_is_decided_in_this_method": true, "net_moment_μB_per_formula_unit": 17.67, "magnetisation_T": 2.54, "site_moments_μB": {"Fe": 2.79, "Co": 1.99}, "spin_polarisation_at_fermi_level_percent": -61, "list_of_orders": [{"order": "parallel spins", "energy_meV_per_magnetic_atom": 0}, {"order": "spins opposed in 1/6 of the Co–Fe pairs at 2.45 Å, 26% of the Fe–Fe pairs at 2.47 Å and 1/3 at 2.82 Å", "energy_meV_per_magnetic_atom": 197}, {"order": "spins opposed in 1/3 of the Co–Fe pairs at 2.45 Å, 38% of the Fe–Fe pairs at 2.47 Å and 2/3 at 2.82 Å", "energy_meV_per_magnetic_atom": 274}]}, "ground_state": {"method": "r²SCAN", "program": "dft", "energy_above_hull_meV_per_atom": 19}, "notes_on_the_results": {"notes": ["By their coarse meshes of k-points, the list's energies can be several meV off.", "The polarisation is averaged over about 0.1 eV, and is negative since it favours the minority spin.", "Another structure of this formula, one from Alexandria in space group R-3m, lies 11 meV per atom below the crystal.", "This is the lowest state found from 11 collinear starts. The list's distances and energies, per Fe or Co atom, are from rougher runs with fewer k-points, on the structure relaxed from parallel spins. With the two compared states relaxed and with the full k-points, the best other state of short period (spins opposed in 1/3 of the Co–Fe pairs at 2.45 Å, 38% of Fe–Fe at 2.47 Å and 2/3 at 2.82 Å) lies 257 meV per Fe or Co atom higher. An order that turns over less often, as with two layers up and two down, or unevenly, as with one spin in four, lies closer to parallel spins, at +184 meV per Fe or Co atom with the full k-points, but isn't counted as the best other state. The list leaves out further states, from +328 up."]}}